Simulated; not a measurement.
{"formula": "SrRuO3", "space_group": "Pm-3m", "property": "relaxed structure and formation energy", "method": {"name": "r²SCAN", "program": "dft", "known_error": "On oxides and halides in our tests, it missed measured formation enthalpies by 0.07 eV per atom and volumes by 1% on average."}, "notes": ["A learned potential took the relaxation's first steps, and DFT finished it. No distortion of lower symmetry was looked for, except any that an order of spins or orbitals brings, so the crystal may be unstable against one.", "The hull is built from a list of measured and predicted phases of these elements, in the same method. Most of those were relaxed by a learned potential and then loosely by DFT, which in a few left the potential's cell as it was.", "In our tests the cohesive energies of 22 transition metals missed by 0.4 eV per atom on average, and a compound carries its elements' errors in proportion.", "The states at the Fermi level are averaged over about 0.1 eV.", "The formation energy is relative to fcc Sr (ferromagnetic in r²SCAN, unlike the real metal; the moments lower it by about 8 meV per atom), hcp Ru and O₂ molecules.", "A real form can lie above another if it is made at high pressure or temperature. DFT can also misrank two forms, as r²SCAN puts rutile above anatase, and hcp Co above bcc.", "Without a U, r²SCAN can turn an insulating oxide or halide with moments into a metal.", "The calculation leaves out spin–orbit coupling, which is strong on Ru, and can change or remove the moments, and with them the order and any gap.", "r²SCAN can give a metal moments that are too large, or that the real one lacks, and can choose the wrong order."], "values": {"formation_energy_eV_per_atom": -2.025, "energy_above_hull_meV_per_atom": 26, "cohesive_energy_eV_per_atom": 5.35, "band_gap_eV": 0.0, "states_at_fermi_level_per_eV_per_atom": 0.23, "unenhanced_sommerfeld_coefficient_mJ_per_K2_per_mol_of_atoms": 0.55, "density_g_per_cm3": 6.43, "volume_Å3_per_atom": 12.22, "magnetic_order": "ferromagnetic", "kind_of_order_is_decided_in_this_method": true, "net_moment_μB_per_formula_unit": 2.11, "dimensions_of_bonding": 3, "is_polar": false, "nearest_neighbours_Å": {"Ru–O": 1.97, "Sr–O": 2.78}, "neighbours": {"Sr": "12 O at 2.78 Å [SrO₁₂ cuboctahedron]", "Ru": "6 O at 1.97 Å [RuO₆ octahedron]", "O": "2 Ru at 1.97 Å (180° apart) and 4 Sr at 2.78 Å"}, "shortest_distances_of_other_pairs_Å": {"Sr–Ru": 3.41, "Sr–Sr": 3.94, "Ru–Ru": 3.94}, "lowest_mixture_of_other_formulas": [{"formula": "Sr4Ru3O10", "space_group": "Cmce", "share_of_atoms": 0.85, "formation_energy_eV_per_atom": -2.18, "structure_is_from": "the Materials Project"}, {"formula": "RuO2", "space_group": "P4_2/mnm", "share_of_atoms": 0.15, "formation_energy_eV_per_atom": -1.193, "structure_is_from": "the Materials Project"}], "energy_above_that_mixture_meV_per_atom": 7}, "measured": ["Measured on SrRuO3 (Pnma): Sommerfeld coefficient 6 mJ/(K² mol of atoms) (from 1 to 7 K, by relaxation calorimetry, on a polycrystal).", "Measured on SrRuO3 (Pnma): Sommerfeld coefficient 6.6 mJ/(K²·mol of atoms).", "Measured on SrRuO3 (Pnma): band gap 0 eV (a metal, no gap).", "Measured on SrRuO3 (phase not stated): band gap 0 eV (metallic, no gap).", "Measured on SrRuO3 (orthorhombic, Pnma): density 6.484 g/cm³.", "Measured on SrRuO3 (orthorhombic perovskite, Pnma): density 6518 kg/m³, or 6.518 g/cm³.", "Measured on SrRuO3 (GdFeO3-type orthorhombic perovskite, Pnma): saturation moment per atom 0.32 μB (approximate).", "Measured on SrRuO3 (orthorhombic perovskite, Pnma): saturation moment per atom 0.28 μB.", "Measured on SrRuO3 (orthorhombic perovskite, Pnma): saturation moment per atom 0.32 μB (single crystal, magnetization).", "Measured on SrRuO3 (Pnma): volume 12.08 Å³/atom (diffraction)."], "structure": {"cell": {"a": 3.938}, "sites": [["Sr", "1a", 0, 0, 0], ["Ru", "1b", 0.5, 0.5, 0.5], ["O", "3c", 0, 0.5, 0.5]], "relaxed_in": "r²SCAN", "before_relaxation": {"source": "a calculated one from the Materials Project", "space_group": "Pm-3m", "cell": {"a": 3.987}, "sites": [["Sr", "1a", 0, 0, 0], ["Ru", "1b", 0.5, 0.5, 0.5], ["O", "3c", 0, 0.5, 0.5]]}}, "notes_on_the_results": {"notes": ["The crystal lies 26 meV per atom above another structure of this formula, one from the Materials Project in space group Pnma. That structure has a formation energy of −2.052 eV per atom and 12.1 Å³ per atom, and is listed with 20 atoms in its primitive cell. On its own mesh of k-points, that structure's gap is zero in r²SCAN (a full calculation may find another magnetic order, and a gap that differs by about 1 eV). The Materials Project or the COD lists a sample in that space group.", "The relaxed crystal is itself among the listed phases, one from the Materials Project, and the Materials Project or the COD lists a sample in its space group."]}, "run_times": {"relaxation_and_ground_state": ["r²SCAN single point, 10 runs: from 2 s (5 atoms, 128 k-points, spin-polarised) to 13 s (10 atoms, 250 k-points, spin-polarised, light settings) on 4 vCPUs (Intel Xeon), summing to 70 s.", "r²SCAN single point, 3 runs (spin-polarised): from 7 s (10 atoms, 810 k-points) to 21 s (20 atoms, 512 k-points) on 16 vCPUs (Intel Xeon), summing to 38 s.", "r²SCAN relaxation (5 atoms, 686 k-points, spin-polarised, 5 steps): 17 s on 4 vCPUs (Intel Xeon).", "r²SCAN relaxation, 2 runs (spin-polarised, 5 steps): 14 s (10 atoms, 294 k-points) and 41 s (20 atoms, 196 k-points) on 16 vCPUs (Intel Xeon).", "r²SCAN single point with band energies (5 atoms, 2,048 k-points, bands at 140 k-points, spin-polarised): 31 s on 4 vCPUs (Intel Xeon).", "Together these used 33 vCPU-minutes."]}}